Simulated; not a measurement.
{"formula": "Tl2Pb2USe6", "space_group": "C2/m", "property": "spin–orbit splittings at the band edges", "method": {"name": "r²SCAN with spin–orbit coupling", "program": "dft", "known_error": "In our tests on 11 semiconductors with no atom heavier than tellurium, r²SCAN's split-off energies were typically 5% under the measured ones (in Carrier and Wei, arXiv:cond-mat/0403409), while its gaps are usually too narrow, and its spin splittings have had only one test against measurement (Sakano et al., arXiv:1205.3005)."}, "notes": ["The bands, and so the gap, were made self-consistent with spin–orbit coupling, with no atom moved.", "The crystal has an inversion, which with time reversal keeps every level twofold, so no band's spins are split.", "Coordinates of k are in the reciprocal axes of the conventional cell.", "The remaining notes are on the crystal's structure and ground state.", "Without spin–orbit coupling, the gap in r²SCAN+rVV10 of a compound of Pb, Bi or Po can be far wider than the real one, as it is in PbTe and Bi₂Te₃.", "With spin–orbit coupling a gap in r²SCAN+rVV10 is usually too narrow, so it needn't be nearer the real one than the gap without."], "values": {"r²SCAN_gap_without_the_coupling_eV": 0.95, "r²SCAN_gap_with_the_coupling_eV": 0.76, "valence_top_at": "zone-boundary point k = (0, 1, 0)", "conduction_bottom_at": "near k = (0.33, 1, −0.42)", "valence_spin_splitting_meV": 0, "valence_spin_splitting_coefficient_α_eV_Å": 0, "conduction_spin_splitting_meV": 0, "conduction_spin_splitting_coefficient_α_eV_Å": 0}, "structure": {"cell": {"a": 7.428, "b": 12.755, "c": 7.798, "beta": 109.62}, "sites": [["Tl", "4g", 0, 0.1735, 0], ["Pb", "4h", 0, 0.3299, 0.5], ["U", "2c", 0, 0, 0.5], ["Se", "4i", 0.2189, 0, 0.2845], ["Se", "8j", 0.2253, 0.1486, 0.7133]], "relaxed_in": "r²SCAN+rVV10", "starting_structure": "a calculated one from the Alexandria database"}, "ground_state": {"method": "r²SCAN+rVV10", "program": "dft", "energy_above_hull_meV_per_atom": 60, "magnetic_order": "none"}, "notes_on_the_results": {"notes": ["Without the coupling, neither edge is a threefold level that lies clear of the other bands, so no split-off energy is given."]}, "run_times": {"this_property": ["r²SCAN single point, 2 runs (11 atoms): 15 s (3×3×3 k-mesh) and 48 s (5×5×5 k-mesh) on 4 vCPUs (Intel Xeon).", "r²SCAN single point with band energies, 2 runs (11 atoms, 84 k-points): 27 s (bands at 59 k-points) and 31 s (bands at 136 k-points) on 16 vCPUs (Intel Xeon).", "r²SCAN+SOC single point with band energies (11 atoms, 45 k-points, with a search for the band edges over many further k-points): 38 s on 16 vCPUs (Intel Xeon).", "Together these used 30 vCPU-minutes."]}}